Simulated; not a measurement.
{"formula": "TlCoBr4", "space_group": "P-1", "property": "relaxed structure and formation energy", "method": {"name": "r²SCAN+U+rVV10 (U = 2.3 eV on Co)", "program": "our DFT code", "known_error": "On oxides and halides with a U in our tests, it missed measured formation enthalpies by 0.03 eV per atom and volumes by 2% on average. Its competing phases and elements may have used any of our builds. Put on one zero, their energies agreed within 0.13 meV per atom in nine of ten, but about one magnetic run in fifty ended in another state."}, "notes": ["A learned potential took the relaxation's first steps, and DFT finished it. No distortion of lower symmetry was looked for, except any that an order of spins or orbitals brings, so the crystal may be unstable against one.", "The values with spin–orbit coupling rest on a further run, with no atom moved and the spins started along c. All the others leave it out. In our tests on six compounds, our DFT code and VASP differed by 0.01 eV per atom on average in the coupling's effect on the formation energy.", "The hull is built from a list of measured and predicted phases of these elements, in the same method. Most of those were relaxed by a learned potential and then loosely by DFT, which in a few left the potential's cell as it was.", "The energies of the metals with a U, and of O₂, F₂ and Cl₂, each have a shift that is fitted to measured formation enthalpies.", "A label such as Br1 counts that element's sites, in the structure's order.", "The formation energy is relative to hcp Tl, Co's fitted energy and solid Br₂.", "r²SCAN+U+rVV10 can choose the wrong magnetic order, or give one to a crystal that really has none."], "caution": "Some of these results are doubtful; see the notes after them.", "structure": {"cell": {"a": 7.933, "b": 7.937, "c": 8.01, "alpha": 108.65, "beta": 108.15, "gamma": 111.1}, "sites": [["Tl", "2i", 0.0275, 0.2563, 0.2866], ["Co", "2i", 0.3726, 0.7522, 0.1343], ["Br", "2i", 0.2007, 0.9469, 0.1541], ["Br", "2i", 0.2244, 0.5477, 0.7768], ["Br", "2i", 0.2552, 0.0482, 0.6731], ["Br", "2i", 0.3794, 0.5814, 0.333]], "relaxed_in": "r²SCAN+U+rVV10 (U = 2.3 eV on Co)", "before_relaxation": {"source": "a calculated one from the Alexandria database", "space_group": "I4_1/amd", "origin_choice": 2, "cell": {"a": 10.606, "c": 8.4}, "sites": [["Tl", "4a", 0, 0.75, 0.125], ["Co", "4b", 0, 0.25, 0.375], ["Br", "16h", 0, 0.0752, 0.207]]}}, "values": {"formation_energy_eV_per_atom": -0.553, "energy_above_hull_meV_per_atom": 144, "band_gap_eV": 0.0, "states_at_fermi_level_per_eV_per_atom": 0.09, "unenhanced_sommerfeld_coefficient_mJ_per_K2_per_mol_of_atoms": 0.22, "density_g_per_cm3": 4.96, "volume_Å3_per_atom": 32.53, "magnetic_order": "antiferromagnetic", "kind_of_order_is_decided_in_this_method": true, "net_moment_μB_per_formula_unit": 0.0, "formation_energy_with_spin_orbit_eV_per_atom": -0.532, "band_gap_with_spin_orbit_eV": 0.0, "states_at_fermi_level_with_spin_orbit_per_eV_per_atom": 0.09, "dimensions_of_bonding": 1, "is_polar": false, "nearest_neighbours_Å": {"Co–Br": 2.4, "Tl–Br": 2.83}, "neighbours": {"Tl": "6 Br at 2.83 to 3.31 Å", "Co": "4 Br (3 at 2.40 and 1 at 2.42 Å) [CoBr₄, with angles of 88 to 118°]", "Br1": "1 Co at 2.40 Å and 2 Tl at 2.93 and 3.27 Å", "Br2": "1 Co at 2.40 Å and 2 Tl at 2.96 and 3.31 Å", "Br3": "1 Co at 2.42 Å and 1 Tl at 2.83 Å (Co–Br–Tl 129°)", "Br4": "1 Co at 2.40 Å and 1 Tl at 2.85 Å (Co–Br–Tl 126°)"}, "shortest_distances_of_other_pairs_Å": {"Tl–Co": 3.81}, "lowest_mixture_of_other_formulas": [{"formula": "CoBr2", "space_group": "P-3m1", "share_of_atoms": 0.5, "formation_energy_eV_per_atom": -0.679, "structure_is_from": "the Materials Project"}, {"formula": "Tl2Br3", "space_group": "C2/c", "share_of_atoms": 0.278, "formation_energy_eV_per_atom": -0.826, "structure_is_from": "the Materials Project"}, {"formula": "TlBr3", "space_group": "C2/m", "share_of_atoms": 0.222, "formation_energy_eV_per_atom": -0.577, "structure_is_by_analogy": true}], "energy_above_that_mixture_meV_per_atom": 144}, "notes_on_the_results": {"notes": ["The states at the Fermi level are averaged over about 0.1 eV. Its bands overlap so little that this average may be what gives it most of them, so they and the Sommerfeld coefficient are only rough.", "The crystal's relaxation began in space group I4_1/amd with 12 atoms in the primitive cell, and didn't keep that symmetry.", "Through its 6 Br, Tl shares edges with 2 Tl and 1 Co, and corners with 4 Co. Through its 4 Br, Co shares an edge with 1 Tl, and corners with 4 Tl.", "The strongest bonds, judged by their lengths, form chains, and the shortest contact between those is Tl–Br at 3.27 Å.", "Another structure of this formula, one built by analogy with a form of TlFeBr₄, in space group Pnna, lies 43 meV per atom below the crystal. That structure has a formation energy of −0.596 eV per atom and 29.6 Å³ per atom, and is listed with 24 atoms in its primitive cell. On its own mesh of k-points, that structure's gap is zero in r²SCAN+U+rVV10 (a full calculation may find another magnetic order, and a gap that differs by about 1 eV).", "Occupations of the d shells' natural orbitals, out of 1 for each spin, with U = 2.3 eV on Co: Co, majority 1.00 × 2, 0.99 × 3 and minority 1.00, 0.98, 0.15, 0.14, 0.09.", "The electrons with a U may settle in several states, and this is the lowest that a search found in this cell.", "Any gap is under 0.05 eV, as the valence and conduction bands touch or nearly do.", "With spin–orbit coupling any gap is at most 0.05 eV.", "The crystal comes out as a metal with its U, which suits insulators: a U favours moments, and an order of charges or orbitals that would open a gap can be missed."]}, "run_times": {"relaxation_and_ground_state": ["The learned potential PET-OMat, first guess at the structure, which DFT may not use (12 atoms): 9 s on 4 vCPUs (AMD EPYC).", "Our DFT code, r²SCAN+U+rVV10 single point, 12 runs (12 atoms): from 11 s (60 k-points, light settings) to 21 s (4×4×4 k-mesh, spin-polarised, light settings) on 4 vCPUs (Intel Xeon), summing to 3.1 min.", "Our DFT code, r²SCAN+U+rVV10 single point, 24 runs (spin-polarised): from 9 s (24 atoms, 8 k-points, light settings) to 47 s (24 atoms, 32 k-points, light settings) on 16 vCPUs (Intel Xeon), summing to 6.9 min.", "Our DFT code, r²SCAN+U+rVV10 search for the lowest filling of the orbitals, 3 runs (spin-polarised, light settings): from 87 s (24 atoms, 4 k-points) to 14 min (12 atoms, 2×2×2 k-mesh) on 4 vCPUs (Intel Xeon), summing to 17 min.", "Our DFT code, r²SCAN+U+rVV10 relaxation, 21 runs (spin-polarised): from 11 s (12 atoms, 45 k-points, 2 steps) to 8.6 min (24 atoms, 64 k-points, 13 steps) on 16 vCPUs (Intel Xeon), summing to 42 min.", "Our DFT code, r²SCAN+U+rVV10 single point, 3 runs (12 atoms, light settings): from 14 s (3×3×3 k-mesh) to 94 s (4×4×4 k-mesh, spin-polarised) on 4 vCPUs (Intel Xeon), summing to 3.0 min.", "Our DFT code, r²SCAN+U+rVV10 single point, 4 runs (24 atoms, spin-polarised, light settings): from 40 s (16 k-points) to 2.2 min (32 k-points) on 16 vCPUs (Intel Xeon), summing to 4.5 min.", "Our DFT code, r²SCAN+U+rVV10 single point with band energies, 2 runs (24 atoms, 126 k-points, spin-polarised): 82 s (bands at 30 k-points) and 2.5 min (bands at 188 k-points) on 16 vCPUs (Intel Xeon).", "Our DFT code, r²SCAN+U+rVV10 single point with density of states (24 atoms, 32 k-points, 256-point k-mesh for the density of states, spin-polarised): 2.2 min on 16 vCPUs (Intel Xeon).", "Our DFT code, r²SCAN+U+rVV10+SOC single point with density of states (24 atoms, 32 k-points, 256-point k-mesh for the density of states): 35 min on 16 vCPUs (Intel Xeon).", "Our DFT code, r²SCAN+U+rVV10+SOC single point with band energies (24 atoms, 32 k-points, bands at 15 k-points): 2.1 min on 16 vCPUs (Intel Xeon).", "Together these used 27 vCPU-hours."]}}